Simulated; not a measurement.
{"formula": "Zr4AuC3", "space_group": "P6_3/mmc", "property": "relaxed structure and formation energy", "method": {"name": "r²SCAN", "program": "dft", "known_error": "On alloys and other crystals with few anions or none in our tests, it missed measured formation enthalpies by 0.05 eV per atom and volumes by 1.5% on average. Its competing phases and elements may have used any of our builds. Put on one zero, their energies agreed within 0.13 meV per atom in nine of ten, but about one magnetic run in fifty ended in another state."}, "notes": ["A learned potential took the relaxation's first steps, and DFT finished it. No distortion of lower symmetry was looked for, except any that an order of spins or orbitals brings, so the crystal may be unstable against one.", "The values with spin–orbit coupling rest on a further run, with no atom moved and the spins started along c. All the others leave it out.", "The hull is built from a list of measured and predicted phases of these elements, in the same method. Most of those were relaxed by a learned potential and then loosely by DFT, which in a few left the potential's cell as it was.", "In our tests the cohesive energies of 22 transition metals missed by 0.4 eV per atom on average, and a compound carries its elements' errors in proportion.", "The states at the Fermi level are averaged over about 0.1 eV.", "A label such as Zr1 counts that element's sites, in the structure's order.", "The formation energy is relative to ω-Zr (lower in r²SCAN than its usual form), fcc Au and graphite.", "Our list of phases has no other structure of this formula, so none was compared."], "caution": "Some of these results are doubtful; see the notes after them.", "structure": {"cell": {"a": 3.357, "c": 24.67}, "sites": [["Zr", "4e", 0, 0, 0.1604], ["Zr", "4f", "1/3", "2/3", 0.0531], ["Au", "2c", "1/3", "2/3", 0.25], ["C", "2a", 0, 0, 0], ["C", "4f", "1/3", "2/3", 0.6124]], "relaxed_in": "r²SCAN", "before_relaxation": {"source": "a calculated one from the Open Quantum Materials Database", "space_group": "P6_3/mmc", "cell": {"a": 3.364, "c": 24.777}, "sites": [["Zr", "4e", 0, 0, 0.16], ["Zr", "4f", "1/3", "2/3", 0.0531], ["Au", "2c", "1/3", "2/3", 0.25], ["C", "2a", 0, 0, 0], ["C", "4f", "1/3", "2/3", 0.6121]]}}, "values": {"formation_energy_eV_per_atom": -0.908, "energy_above_hull_meV_per_atom": 10, "cohesive_energy_eV_per_atom": 7.04, "band_gap_eV": 0.0, "states_at_fermi_level_per_eV_per_atom": 0.42, "unenhanced_sommerfeld_coefficient_mJ_per_K2_per_mol_of_atoms": 0.99, "density_g_per_cm3": 8.25, "volume_Å3_per_atom": 15.05, "magnetic_order": "ferromagnetic", "kind_of_order_is_decided_in_this_method": false, "net_moment_μB_per_formula_unit": 0.51, "formation_energy_with_spin_orbit_eV_per_atom": -0.916, "band_gap_with_spin_orbit_eV": 0.0, "dimensions_of_bonding": 3, "is_polar": false, "nearest_neighbours_Å": {"Zr–C": 2.27, "Zr–Au": 2.94}, "neighbours": {"Zr1": "3 C at 2.27 Å, 3 Au at 2.94 Å and 9 Zr (3 at 3.28 and 6 at 3.36 Å)", "Zr2": "6 C (3 at 2.34 and 3 at 2.43 Å) and 12 Zr (3 at 3.26, 3 at 3.28 and 6 at 3.36 Å) [ZrC₆ octahedron]", "Au": "6 Zr at 2.94 Å and 6 Au at 3.36 Å [anticuboctahedron]", "C1": "6 Zr at 2.34 Å", "C2": "6 Zr (3 at 2.27 and 3 at 2.43 Å)"}, "lowest_mixture_of_other_formulas": [{"formula": "ZrC", "space_group": "Fm-3m", "share_of_atoms": 0.5, "formation_energy_eV_per_atom": -1.003, "structure_is_from": "the Materials Project"}, {"formula": "Zr2AuC", "space_group": "Cmcm", "share_of_atoms": 0.5, "formation_energy_eV_per_atom": -0.834, "structure_is_from": "OQMD"}], "energy_above_that_mixture_meV_per_atom": 10}, "notes_on_the_results": {"notes": ["Its moments are too faint for the states to be ranked, so the kind of order isn't decided.", "Through its 3 C, Zr1 shares edges with 3 Zr, and corners with 9 Zr (Zr–C–Zr 95 to 174°). Through its 6 C, Zr2 shares edges with 12 Zr, and corners with 6 Zr (Zr–C–Zr 174 to 180°). That count leaves out Au.", "DFT often gives a metal weak moments that the real one lacks, so this one's may not be real.", "Its states at the Fermi level have no value with spin–orbit coupling, since the ground state and the further runs with it and without it don't all have the same net moment, which may or may not be the coupling's doing.", "The moments vanish in a run with spin–orbit coupling, so the magnetic order that is given may exist only without it."]}, "run_times": {"relaxation_and_ground_state": ["The learned potential PET-MAD, first guess at the structure, which DFT may not use (16 atoms): 13 s on 4 vCPUs (AMD EPYC).", "r²SCAN single point, 7 runs (16 atoms): from 11 s (49 k-points, spin-polarised) to 2.5 min (242 k-points, spin-polarised, light settings) on 4 vCPUs (AMD EPYC), summing to 5.2 min.", "r²SCAN single point, 4 runs (spin-polarised): from 8 s (16 atoms, 242 k-points, light settings) to 2.1 min (32 atoms, 108 k-points, light settings) on 16 vCPUs (AMD EPYC), summing to 4.2 min.", "r²SCAN relaxation, 2 runs (16 atoms, spin-polarised): 23 s (242 k-points, 5 steps) and 33 s (450 k-points, 4 steps) on 16 vCPUs (AMD EPYC).", "r²SCAN single point with band energies (16 atoms, 450 k-points, bands at 106 k-points, spin-polarised): 26 s on 16 vCPUs (AMD EPYC).", "r²SCAN single point with density of states (16 atoms, 162 k-points, 1,296-point k-mesh for the density of states, spin-polarised): 26 s on 16 vCPUs (AMD EPYC).", "r²SCAN+SOC single point with density of states (16 atoms, 162 k-points, 1,296-point k-mesh for the density of states): 64 s on 16 vCPUs (AMD EPYC).", "Together these used 2.2 vCPU-hours."]}}